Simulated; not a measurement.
{"formula": "Ba3Al2Ge4", "space_group": "C2/m", "property": "a calculation that gave no result", "of": {"calculation": "a search for hops in a learned potential", "settings": {"ion": "Ge", "by": "vacancy"}}, "method": {"name": "a search for hops in a learned potential, for the crystal as relaxed in r²SCAN", "program": "UPET 0.3.1, and the DFT code"}, "caution": "The crystal's structure or ground state is in some doubt; see the notes after the results.", "structure": {"cell": {"a": 13.232, "b": 4.319, "c": 9.067, "beta": 109.56}, "sites": [["Ba", "2a", 0, 0, 0], ["Ba", "4i", 0.3984, 0, 0.3198], ["Al", "4i", 0.2932, 0, 0.6532], ["Ge", "4i", 0.12, 0, 0.3953], ["Ge", "4i", 0.2849, 0, 0.9447]], "relaxed_in": "r²SCAN", "starting_structure": "a calculated one from the Alexandria database"}, "ground_state": {"method": "r²SCAN", "program": "dft", "energy_above_hull_meV_per_atom": 0, "magnetic_order": "none"}, "notes_on_the_results": {"notes": ["No barrier is given for Ge by vacancies in all three directions, since the lowest path that was found between Ge's own sites needs a hop of 5.44 Å, while Al's lie 2.55 Å from them, so that a cycle of jumps through those, which isn't tried, may be lower. So DFT had no sound path to calculate. The search ran in the learned potential PET-MAD, in a supercell of 45 atoms that repeats every 9.1 Å, with the crystal's lattice held. The vacancy and its saddles were then relaxed again in a cell of 315 atoms (21.6 Å), whose energies are given. The vacancy is lowest at Ge2. It is 0.74 eV higher at Ge1. Energies are counted from the vacancy's lowest form. The vacancy's lowest hops are one from Ge2 to Ge2, of 2.67 Å, with its saddle at 1.14 eV in the smaller cell; one from Ge2 to Ge2, of 4.32 Å along b, at 1.89 eV; one from Ge2 to Ge1, of 4.28 Å, at 1.92 eV; one from Ge1 to Ge1, of 4.32 Å along b, at 2.83 eV; one from Ge1 to Ge1, of 3.97 Å, at 2.83 eV. A saddle that is given only for the smaller cell couldn't be followed into the larger. Of 13 candidate hops, 10 were followed to a saddle, and 1 of those proved to be several hops in a row. As the potential relaxes them, without DFT, the hops that it followed to a saddle cross the crystal in all three directions at 2.97 eV, which fails a check and may be far off. That figure doesn't count as a value. Every barrier, place, length and energy here, but the perfect crystal's, comes from structures that the learned potential relaxed and DFT didn't. In the supercell the potential has 1.14 eV for the saddle that limits its own easiest path, and on the same structures, with no atom moved, a second potential, PET-OMat, has 0.88 eV.", "The remaining notes are on the crystal's structure and ground state.", "The ground state's bands, in r²SCAN, touch or overlap only slightly, and that functional can close a real gap."]}, "run_times": {"this_calculation": ["The learned potential PET-MAD, relaxations and nudged elastic bands for a vacancy's hops, then single points of the smaller cell in PET-OMat (44 atoms, at least 10 paths, minima and saddles relaxed again with 314 atoms): 28 min on 16 vCPUs (Intel Xeon)."]}}